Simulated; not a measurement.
{"formula": "K2NaP", "space_group": "P6_3/mmc", "property": "spin–orbit splittings at the band edges", "method": {"name": "r²SCAN with spin–orbit coupling", "program": "dft", "known_error": "In our tests on 11 semiconductors with no atom heavier than tellurium, r²SCAN's split-off energies were typically 5% under the measured ones (in Carrier and Wei, arXiv:cond-mat/0403409), while its gaps are usually too narrow, and its spin splittings have had only one test against measurement (Sakano et al., arXiv:1205.3005)."}, "notes": ["The bands, and so the gap, were made self-consistent with spin–orbit coupling, with no atom moved.", "The crystal has an inversion, which with time reversal keeps every level twofold, so no band's spins are split."], "caution": "The crystal's structure or ground state is in some doubt; see the notes after the results.", "structure": {"cell": {"a": 5.183, "c": 10.233}, "sites": [["K", "4f", "1/3", "2/3", 0.5853], ["Na", "2b", 0, 0, 0.25], ["P", "2c", "1/3", "2/3", 0.25]], "relaxed_in": "r²SCAN+rVV10", "starting_structure": "a calculated one, made by putting other elements into a structure from the Materials Project or the Crystallography Open Database and relaxing it with the learned potential PET-OMat"}, "values": {"r²SCAN_gap_without_the_coupling_eV": 0.85, "r²SCAN_gap_with_the_coupling_eV": 0.83, "valence_top_at": "Γ", "conduction_bottom_at": "Γ", "valence_spin_splitting_meV": 0, "valence_spin_splitting_coefficient_α_eV_Å": 0, "conduction_spin_splitting_meV": 0, "conduction_spin_splitting_coefficient_α_eV_Å": 0}, "ground_state": {"method": "r²SCAN+rVV10", "program": "dft", "energy_above_hull_meV_per_atom": 0, "magnetic_order": "none"}, "notes_on_the_results": {"notes": ["Without the coupling, neither edge is a threefold level that lies clear of the other bands, so no split-off energy is given.", "The remaining notes are on the crystal's structure and ground state.", "At its size, the gap in r²SCAN+rVV10 is typically 20 to 40% too narrow, by our tests, and can be under half the real one."]}, "run_times": {"this_property": ["r²SCAN single point, 2 runs (8 atoms): 5 s (75 k-points) and 11 s (196 k-points) on 4 vCPUs.", "r²SCAN single point with band energies, 2 runs (8 atoms, 108 k-points): 6 s (bands at 3 k-points) and 8 s (bands at 84 k-points) on 4 vCPUs (AMD EPYC).", "r²SCAN+SOC single point with band energies (8 atoms, 81 k-points, with a search for the band edges over many further k-points): 5 s on 16 vCPUs (AMD EPYC).", "Together these used 3.3 vCPU-minutes."]}}